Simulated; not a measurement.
{"formula": "C15H13ClO5", "space_group": "P-1", "property": "Bader charges", "method": {"name": "r²SCAN+rVV10, with Bader's analysis of the density", "program": "our DFT code", "known_error": "In our tests on over 100 crystals, our DFT code's and VASP's mean charges of an element differed by 0.01 e in the median, and by about 0.3 e at most, in perchlorates, where our DFT code's match a calculation with all the electrons."}, "notes": ["Sites are numbered by element in the order of the structure's list, and are given only where an element's atoms differ by 0.05 e or more.", "A Bader charge is not an oxidation state: in a salt it's usually smaller, and in an alloy it also counts how the atoms share the space.", "Our own script averages the atoms' charges, and gives any maximum of the density on a bond between two like atoms of a non-metal or metalloid to those atoms.", "The remaining notes are on the crystal's structure and ground state.", "In a crystal of molecules, the gap in r²SCAN+rVV10 was typically 35 to 45% narrower than by G₀W₀ in our tests."], "values": {"mean_charges_e": {"C": 0.35, "H": 0.06, "O": -1.17, "Cl": -0.2}, "charges_of_unlike_sites_e": {"C1": -0.01, "C2": -0.02, "C3": 0.0, "C4": -0.03, "C5": 0.41, "C6": -0.04, "C7": 0.02, "C8": -0.04, "C9": 0.51, "C10": 0.13, "C11": 0.51, "C12": 1.69, "C13": 0.05, "C14": 1.71, "C15": 0.4, "H1": 0.01, "H2": 0.02, "H3": 0.06, "H4": 0.06, "H5": 0.07, "H6": 0.07, "H7": 0.07, "H8": 0.04, "H9": 0.06, "H10": 0.06, "H11": 0.07, "H12": 0.1, "H13": 0.07, "O1": -1.14, "O2": -1.13, "O3": -1.22, "O4": -1.14, "O5": -1.21}, "mean_basin_volumes_Å3": {"C": 8.9, "H": 6.5, "O": 15.3, "Cl": 30.2}}, "structure": {"cell": {"a": 6.831, "b": 8.988, "c": 10.893, "alpha": 99.4, "beta": 93.83, "gamma": 94.55}, "sites": [["C", "2i", 0.156, 0.3571, 0.4052], ["C", "2i", 0.1711, 0.268, 0.1748], ["C", "2i", 0.1836, 0.2374, 0.2965], ["C", "2i", 0.2004, 0.1593, 0.074], ["C", "2i", 0.2038, 0.2906, 0.7514], ["C", "2i", 0.2264, 0.0927, 0.3141], ["C", "2i", 0.2436, 0.0138, 0.0917], ["C", "2i", 0.2572, 0.9828, 0.2139], ["C", "2i", 0.2708, 0.9009, 0.985], ["C", "2i", 0.291, 0.7474, 0.9648], ["C", "2i", 0.2989, 0.8294, 0.7835], ["C", "2i", 0.2986, 0.8632, 0.6571], ["C", "2i", 0.3097, 0.7009, 0.8356], ["C", "2i", 0.3314, 0.5445, 0.7733], ["C", "2i", 0.3285, 0.7677, 0.4475], ["H", "2i", 0.066, 0.3115, 0.4719], ["H", "2i", 0.0849, 0.451, 0.375], ["H", "2i", 0.0731, 0.2289, 0.7762], ["H", "2i", 0.1353, 0.3791, 0.1591], ["H", "2i", 0.1884, 0.1861, 0.9806], ["H", "2i", 0.2103, 0.2746, 0.6508], ["H", "2i", 0.2367, 0.066, 0.4079], ["H", "2i", 0.1864, 0.8026, 0.4166], ["H", "2i", 0.2985, 0.4027, 0.4543], ["H", "2i", 0.2948, 0.8728, 0.2305], ["H", "2i", 0.3364, 0.2531, 0.7932], ["H", "2i", 0.3587, 0.6611, 0.3928], ["H", "2i", 0.4445, 0.8563, 0.4413], ["O", "2i", 0.188, 0.4482, 0.8008], ["O", "2i", 0.2739, 0.9487, 0.873], ["O", "2i", 0.2761, 0.9876, 0.6311], ["O", "2i", 0.3251, 0.7411, 0.5741], ["O", "2i", 0.4621, 0.5077, 0.7087], ["Cl", "2i", 0.2953, 0.6297, 0.0731]], "relaxed_in": "r²SCAN+rVV10", "starting_structure": "a measured one from the Crystallography Open Database"}, "ground_state": {"method": "r²SCAN+rVV10", "program": "our DFT code", "energy_above_hull_meV_per_atom": 255, "magnetic_order": "none"}, "notes_on_the_results": {"notes": ["The remaining notes are on the crystal's structure and ground state.", "Its volume ends 10% smaller than in the measured structure from which it began. The calculation leaves out thermal and zero-point expansion."]}, "run_times": {"this_property": ["Our DFT code, r²SCAN+rVV10 single point with Bader charges (68 atoms, 72 k-points): 47 s on 16 vCPUs (Intel Xeon)."]}}